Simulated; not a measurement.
{"formula": "BaIn2O4", "space_group": "Pnma", "property": "dielectric response", "method": {"name": "r²SCAN perturbation theory, at 0 K", "program": "dft", "known_error": "In our tests against measurements, in r²SCAN, electronic permittivities of main-group and closed-shell compounds were typically 4% too high (65 crystals), and static ones under 20 were 4% off (85, mostly measured at room temperature)."}, "notes": ["The indices and the reflectance, at normal incidence, hold well below the gap and above the vibrations, and the polarisability is by Clausius and Mossotti's relation. A single permittivity is a mean over directions, and the single index and the reflectance follow from the mean electronic permittivity. The principal indices are listed lowest first, and the birefringence is their spread.", "Tensors have x along a and y in the plane of a and b, and a Born tensor is that of the atom at its site's listed position, with a row for each direction of the field. An element's sites are numbered in the structure's order.", "The listed frequencies are harmonic, at Γ and transverse, with each degenerate set given once. Stability away from Γ wasn't calculated.", "The remaining notes are on the crystal's structure and ground state.", "The gap in r²SCAN is typically 20 to 30% too narrow, by our tests."], "structure": {"cell": {"a": 10.158, "b": 3.328, "c": 11.761}, "sites": [["Ba", "4c", 0.2451, 0.25, 0.1514], ["In", "4c", 0.0701, 0.25, 0.3906], ["In", "4c", 0.0793, 0.25, 0.8937], ["O", "4c", 0.0716, 0.25, 0.5744], ["O", "4c", 0.2934, 0.25, 0.8471], ["O", "4c", 0.3857, 0.25, 0.5153], ["O", "4c", 0.4786, 0.25, 0.2825]], "relaxed_in": "r²SCAN", "starting_structure": "a calculated one from the Alexandria database"}, "values": {"static_permittivity": 14.1, "electronic_permittivity": 4.43, "ionic_permittivity": 9.63, "refractive_index": 2.11, "principal_refractive_indices": [2.083, 2.097, 2.136], "birefringence": 0.053, "reflectance_below_the_gap": 0.127, "electronic_polarisability_Å3_per_formula_unit": 12.7, "static_permittivity_tensor": [[14.6, 0, 0], [0, 13.7, 0], [0, 0, 13.9]], "electronic_permittivity_tensor": [[4.4, 0, 0], [0, 4.56, 0], [0, 0, 4.34]], "born_charges_e": [{"site": "Ba", "mean": 2.73, "tensor": [[2.98, 0, 0], [0, 2.59, 0], [0.13, 0, 2.63]]}, {"site": "In1", "mean": 3.37, "tensor": [[3.15, 0, -0.07], [0, 3.53, 0], [-0.08, 0, 3.42]]}, {"site": "In2", "mean": 3.33, "tensor": [[3.27, 0, -0.22], [0, 3.57, 0], [-0.18, 0, 3.17]]}, {"site": "O1", "mean": -2.35, "tensor": [[-2.35, 0, -0.18], [0, -2.51, 0], [-0.03, 0, -2.18]]}, {"site": "O2", "mean": -2.38, "tensor": [[-2.65, 0, -0.14], [0, -2.48, 0], [-0.05, 0, -2.02]]}, {"site": "O3", "mean": -2.36, "tensor": [[-2.15, 0, 0.13], [0, -2.54, 0], [0.14, 0, -2.4]]}, {"site": "O4", "mean": -2.35, "tensor": [[-2.25, 0, 0.2], [0, -2.16, 0], [0.2, 0, -2.62]]}], "infrared_active_frequencies_cm-1": [71, 75, 86, 99, 101, 112, 135, 144, 155, 170, 190, 195, 248, 256, 269, 291, 301, 314, 315, 318, 326, 361, 369, 383, 395, 409, 464, 489, 519, 540, 543, 544], "permittivity_that_each_adds": [0.0, 0.0, 0.14, 0.02, 0.07, 0.01, 0.0, 0.53, 0.06, 0.39, 0.01, 0.04, 0.33, 1.38, 0.02, 1.59, 0.06, 2.26, 0.15, 1.38, 0.39, 0.12, 0.12, 0.13, 0.33, 0.07, 0.0, 0.03, 0.0, 0.0, 0.0, 0.0], "other_optical_frequencies_cm-1": [58, 76, 76, 79, 80, 93, 95, 96, 101, 106, 111, 116, 122, 131, 145, 172, 178, 197, 202, 215, 219, 237, 264, 286, 299, 309, 309, 314, 318, 331, 335, 336, 340, 355, 363, 365, 389, 396, 399, 404, 406, 408, 447, 461, 508, 519, 533, 552, 554], "highest_polar_longitudinal_frequency_cm-1": 553}, "ground_state": {"method": "r²SCAN", "program": "dft", "energy_above_hull_meV_per_atom": 0, "magnetic_order": "none"}, "notes_on_the_results": {"notes": ["Of the 9.63 that the ions add to the mean permittivity, 2.26 comes from the vibration at 314 cm⁻¹ (kinetic energy 85% O and 14% In), 1.59 from that at 291 cm⁻¹ (85% O and 15% In) and 1.38 from that at 256 cm⁻¹ (88% O and 12% In). The lowest vibration that adds 0.1 or more is at 86 cm⁻¹ (51% Ba and 46% In), and adds 0.14. The polar vibrations' mean frequency, weighted by what each adds and taken over inverse squares, is 242 cm⁻¹.", "The lowest optical vibration's kinetic energy is 57% Ba and 35% In, and the highest one's 97% O.", "The structure's symmetry forbids piezoelectricity."]}, "run_times": {"this_property": ["r²SCAN DFPT Γ-point phonons, permittivity and Born charges with their ground state (28 atoms, 40 k-points, further k-points of its own for the field's response): 1.9 min on 16 vCPUs (Intel Xeon)."]}}